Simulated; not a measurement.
{"formula": "Sr3WO6", "space_group": "P2_1/c", "property": "phonon spectrum", "method": {"name": "harmonic phonons by finite displacements in r²SCAN", "program": "The DFT code for the forces and phonopy 4.13 for the interpolation, with our own scripts for the force constants and sums", "known_error": "In our tests of r²SCAN on insulators without moments, the highest optical frequency at Γ, without any longitudinal shift, was typically 1.3% from the measured one (91 crystals) and the entropy at 298 K 1.2% (62), with nine in ten within about 6 and 4%, but one soft polar mode was 30% too low."}, "notes": ["The force constants are from frozen waves at 8 distinct wavevectors, on a superlattice that is at least 11 Å across.", "The LO–TO splitting is from Born charges and ε∞ found by perturbation theory with r²SCAN.", "The sums over the modes are given whether or not the crystal survives to each temperature, and leave out anharmonicity and thermal expansion.", "An instability between the calculated wavevectors could be missed, as could a weak one to a uniform strain.", "The Debye temperature is that of a Debye spectrum with the same mean frequency, and can lie far from the usual one, which rests on the sound waves.", "The dispersion's lines are in the reciprocal axes of the conventional cell, and run from Γ up to the wave that doubles the primitive cell. A point with * is interpolated, which is least sure for the lowest branches, and can make a real mode imaginary. At ζ = 0 the longitudinal modes have their shift for that direction.", "Wavevectors q are in the reciprocal axes of the conventional cell.", "The values leave out spin–orbit coupling.", "The remaining notes are on the crystal's structure and ground state.", "In a wide-gap oxide of Ti, V, Nb, Ta, Mo or W, the gap in r²SCAN is typically 0 to 15% below the measured edge of absorption, by our tests."], "caution": "Some of these results are doubtful; see the notes after them.", "structure": {"cell": {"a": 5.821, "b": 6.07, "c": 10.18, "beta": 124.89}, "sites": [["Sr", "2a", 0, 0, 0], ["Sr", "4e", 0.2314, 0.0519, 0.7454], ["W", "2d", 0.5, 0, 0.5], ["O", "4e", 0.1858, 0.1731, 0.4552], ["O", "4e", 0.2697, 0.7371, 0.4355], ["O", "4e", 0.385, 0.0467, 0.2828]], "relaxed_in": "r²SCAN", "starting_structure": "a calculated one from the Materials Project"}, "values": {"has_imaginary_modes": null, "highest_frequency_cm-1": 800, "optical_frequencies_at_gamma_cm-1": [70, 84, 89, 94, 94, 99, 105, 112, 116, 118, 126, 135, 143, 148, 151, 153, 166, 166, 173, 176, 186, 193, 199, 204, 204, 222, 243, 245, 253, 261, 265, 284, 299, 308, 322, 330, 367, 381, 403, 419, 421, 435, 441, 444, 463, 520, 524, 536, 553, 560, 562, 583, 585, 586, 659, 798, 799], "frequencies_at_zone_boundary_cm-1": {"q = (1/2, 0, 0)": [7, 59, 68, 70, 73, 78, 85, 89, 93, 96, 99, 119, 132, 135, 138, 143, 145, 150, 162, 165, 168, 168, 169, 187, 200, 201, 214, 216, 226, 240, 248, 254, 260, 271, 286, 291, 335, 343, 348, 355, 407, 411, 422, 425, 434, 437, 465, 465, 530, 540, 551, 562, 562, 567, 586, 588, 687, 694, 797, 797], "q = (0, 0, 1/2)": [50, 50, 56, 56, 76, 76, 94, 94, 110, 110, 120, 120, 128, 128, 138, 138, 149, 149, 154, 154, 164, 164, 187, 187, 198, 198, 205, 205, 237, 237, 248, 248, 265, 265, 297, 297, 326, 326, 358, 358, 415, 415, 422, 422, 438, 438, 451, 451, 527, 527, 559, 559, 563, 563, 586, 586, 685, 685, 798, 798], "q = (0, 1/2, 1/2)": [50, 50, 68, 68, 81, 81, 86, 86, 99, 99, 102, 102, 136, 136, 146, 146, 151, 151, 159, 159, 170, 170, 183, 183, 201, 201, 212, 212, 231, 231, 245, 245, 274, 274, 303, 303, 333, 333, 350, 350, 415, 415, 420, 420, 431, 431, 459, 459, 535, 535, 562, 562, 567, 567, 586, 586, 691, 691, 796, 796], "q = (1/2, 1/2, 0)": [56, 56, 73, 73, 82, 82, 90, 90, 92, 92, 101, 101, 112, 112, 125, 125, 140, 140, 159, 159, 172, 172, 189, 189, 198, 198, 205, 205, 240, 240, 262, 262, 278, 278, 295, 295, 347, 347, 381, 381, 384, 384, 418, 418, 442, 442, 458, 458, 534, 534, 553, 553, 578, 578, 591, 591, 664, 664, 798, 798], "q = (1/2, 1/2, 1/2)": [60, 60, 68, 68, 82, 82, 90, 90, 95, 95, 106, 106, 114, 114, 126, 126, 136, 136, 157, 157, 167, 167, 177, 177, 201, 201, 206, 206, 240, 240, 252, 252, 273, 273, 296, 296, 346, 346, 366, 366, 401, 401, 428, 428, 430, 430, 463, 463, 529, 529, 546, 546, 585, 585, 588, 588, 659, 659, 798, 798], "q = (0, 1/2, 0)": [61, 61, 72, 72, 80, 80, 91, 91, 101, 101, 109, 109, 115, 115, 143, 143, 145, 145, 161, 161, 168, 168, 184, 184, 203, 203, 211, 211, 231, 231, 242, 242, 284, 284, 305, 305, 343, 343, 345, 345, 405, 405, 422, 422, 444, 444, 450, 450, 540, 540, 553, 553, 573, 573, 587, 587, 683, 683, 796, 796], "q = (1/2, 0, 1/2)": [67, 67, 71, 71, 79, 79, 84, 84, 93, 93, 103, 103, 126, 126, 135, 135, 150, 150, 154, 154, 179, 179, 187, 187, 196, 196, 203, 203, 235, 235, 257, 257, 263, 263, 287, 287, 345, 345, 358, 358, 404, 404, 419, 419, 449, 449, 456, 456, 538, 538, 552, 552, 568, 568, 586, 586, 684, 684, 798, 798]}, "dispersion_cm-1": {"(ζ, 0, 0)": {"ζ = 0": [0, 0, 0, 70, 85, 89, 94, 94, 99, 105, 112, 116, 118, 126, 135, 148, 150, 151, 153, 166, 172, 176, 186, 187, 193, 204, 204, 211, 222, 243, 245, 253, 261, 268, 284, 299, 308, 327, 367, 380, 403, 419, 421, 435, 435, 441, 444, 463, 524, 530, 537, 553, 562, 583, 585, 586, 659, 704, 798, 799], "ζ = 1/4*": [45, 50, 66, 73, 78, 86, 88, 91, 102, 103, 107, 110, 113, 129, 131, 134, 137, 154, 159, 166, 167, 176, 180, 190, 204, 205, 206, 210, 229, 239, 247, 258, 261, 266, 288, 292, 327, 337, 362, 362, 399, 408, 422, 430, 436, 450, 455, 457, 529, 535, 538, 561, 563, 570, 583, 590, 676, 699, 795, 799], "ζ = 1/2": [7, 59, 68, 70, 73, 78, 85, 89, 93, 96, 99, 119, 132, 135, 138, 143, 145, 150, 162, 165, 168, 168, 169, 187, 200, 201, 214, 216, 226, 240, 248, 254, 260, 271, 286, 291, 335, 343, 348, 355, 407, 411, 422, 425, 434, 437, 465, 465, 530, 540, 551, 562, 562, 567, 586, 588, 687, 694, 797, 797]}, "(0, ζ, 0)": {"ζ = 0": [0, 0, 0, 71, 84, 91, 94, 94, 100, 105, 112, 116, 118, 126, 135, 143, 151, 153, 164, 166, 166, 173, 181, 186, 199, 203, 204, 204, 222, 243, 245, 253, 261, 265, 285, 299, 322, 330, 358, 381, 403, 413, 419, 424, 435, 441, 444, 463, 520, 536, 550, 560, 562, 583, 585, 586, 659, 698, 798, 799], "ζ = 1/4*": [37, 44, 69, 73, 82, 84, 91, 93, 97, 106, 110, 115, 116, 126, 129, 137, 145, 153, 159, 167, 171, 173, 174, 187, 196, 198, 209, 216, 222, 239, 243, 254, 267, 280, 294, 302, 327, 334, 354, 377, 386, 417, 419, 427, 437, 444, 444, 459, 528, 542, 552, 553, 561, 585, 585, 588, 665, 695, 797, 799], "ζ = 1/2": [61, 61, 72, 72, 80, 80, 91, 91, 101, 101, 109, 109, 115, 115, 143, 143, 145, 145, 161, 161, 168, 168, 184, 184, 203, 203, 211, 211, 231, 231, 242, 242, 284, 284, 305, 305, 343, 343, 345, 345, 405, 405, 422, 422, 444, 444, 450, 450, 540, 540, 553, 553, 573, 573, 587, 587, 683, 683, 796, 796]}, "(0, 0, ζ)": {"ζ = 0": [0, 0, 0, 70, 89, 92, 94, 96, 99, 105, 112, 118, 126, 127, 135, 144, 148, 151, 153, 166, 171, 176, 186, 189, 193, 204, 204, 208, 222, 244, 245, 253, 261, 267, 284, 302, 308, 330, 367, 379, 403, 413, 419, 421, 435, 441, 444, 463, 524, 526, 553, 554, 562, 583, 585, 586, 659, 699, 798, 799], "ζ = 1/4*": [27, 30, 55, 68, 74, 77, 94, 98, 99, 109, 116, 125, 126, 136, 136, 142, 146, 146, 150, 159, 163, 182, 182, 188, 197, 200, 203, 208, 228, 243, 243, 257, 259, 267, 288, 301, 314, 330, 363, 368, 409, 416, 418, 422, 437, 440, 444, 460, 525, 527, 555, 556, 563, 573, 586, 587, 668, 696, 798, 798], "ζ = 1/2": [50, 50, 56, 56, 76, 76, 94, 94, 110, 110, 120, 120, 128, 128, 138, 138, 149, 149, 154, 154, 164, 164, 187, 187, 198, 198, 205, 205, 237, 237, 248, 248, 265, 265, 297, 297, 326, 326, 358, 358, 415, 415, 422, 422, 438, 438, 451, 451, 527, 527, 559, 559, 563, 563, 586, 586, 685, 685, 798, 798]}}, "density_of_states": {"bin_width_cm-1": 50, "percent_of_modes": [1, 14, 14, 13, 10, 8, 4, 4, 9, 3, 4, 9, 0, 3, 0, 3, 0]}, "mean_frequency_cm-1": 301, "mean_frequency_by_element_cm-1": {"Sr": 140, "W": 185, "O": 400}, "debye_temperature_of_the_mean_frequency_K": 576, "widest_gap_cm-1": 89, "branch_groups": [{"branches": 48, "range_cm-1": [0, 465], "kinetic_energy_percent": {"O": 51, "Sr": 37, "W": 12}}, {"branches": 8, "range_cm-1": [520, 592], "kinetic_energy_percent": {"O": 97}}, {"branches": 2, "range_cm-1": [659, 705], "kinetic_energy_percent": {"O": 94}}, {"branches": 2, "range_cm-1": [794, 800], "kinetic_energy_percent": {"O": 100}}], "zero_point_energy_meV_per_atom": 55.9, "vibrational_free_energy_meV_per_atom": {"50 K": 56, "100 K": 53, "200 K": 40, "298 K": 19, "600 K": -84, "1000 K": -278}, "vibrational_entropy_J_per_K_mol_atoms": {"50 K": 2.3, "100 K": 7.5, "200 K": 17.0, "298 K": 24.5, "600 K": 40.0, "1000 K": 52.3}, "isochoric_heat_capacity_J_per_K_mol_atoms": {"50 K": 4.7, "100 K": 10.4, "200 K": 17.1, "298 K": 20.3, "600 K": 23.5, "1000 K": 24.4}, "isochoric_specific_heat_at_298_K_J_per_g_K": 0.374, "mean_on_site_force_constant_N_per_m": {"Sr": 125, "W": 575, "O": 184}, "rms_displacement_along_one_axis_at_298_K_Å": null, "rms_displacement_along_one_axis_at_0_K_Å": null, "rms_displacement_by_axis_at_298_K_Å": null}, "ground_state": {"method": "r²SCAN", "program": "dft", "energy_above_hull_meV_per_atom": 6, "magnetic_order": "none"}, "notes_on_the_results": {"notes": ["The mode of 7 cm⁻¹ at q = (1/2, 0, 0) is within the calculation's noise of zero, and so might be imaginary.", "The optical frequencies at Γ are without the shift of the longitudinal modes, which takes none above the highest.", "The zone's boundary is listed only where a wave doubles the cell. The softest mode there has 66% of its kinetic energy on Sr and 34% on O. O moves furthest.", "A mode at Γ or on the zone's boundary is too soft, beside the calculation's noise, to be sure of its frequency or that it's real, so the displacements are unsettled and may be far off, and the sums at 50 to 200 K are less sure than the rest.", "The remaining notes are on the crystal's structure and ground state.", "The crystal lies 6 meV per atom above another structure of this formula, one from the Materials Project in space group P1."]}, "run_times": {"this_property": ["r²SCAN single point, 37 runs (20 atoms, 32 k-points): 17 to 25 s each on 4 vCPUs (AMD EPYC), summing to 13 min.", "r²SCAN single point, 109 runs (40 atoms, 16 k-points): 13 to 24 s each on 16 vCPUs (AMD EPYC), summing to 30 min.", "r²SCAN DFPT permittivity and Born charges with their ground state (20 atoms, 36 k-points, further k-points of its own for the field's response): 24 s on 16 vCPUs (AMD EPYC).", "phonopy, phonon spectrum and thermal properties from given force constants (20 atoms): 13 s on 4 vCPUs (Intel Xeon).", "phonopy, phonon density of states from given force constants (20 atoms): 4 s on 4 vCPUs (Intel Xeon).", "phonopy, phonon dispersion from given force constants (20 atoms): 2 s on 4 vCPUs (Intel Xeon).", "Together these used 8.9 vCPU-hours."]}}